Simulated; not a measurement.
{"material": "Mo₈P₅ on GaAs(001)", "family": "metallic compounds on III–V and II–VI semiconductors", "design": {"semiconductor": "GaAs", "face": "(001)", "contact": "Mo8P5"}, "name": "Mo₈P₅ on GaAs(001)", "semiconductor": "GaAs", "semiconductor_face": "(001)", "contact": "Mo8P5", "contact_structure": "relaxed from COD 1527600", "contact_space_group": "Pm", "spin": "none, so any magnetic order is left out", "terminating_element": null, "segregated_element": null, "method": "Periodic cells of alternating semiconductor and contact, each with two interfaces and its own orientation of the contact, which takes the strain. The learned potential PET-MAD chose each cell's endings and arrangement. Our DFT code then relaxed all but the semiconductor's middle in r²SCAN (PAW, 480 eV). A barrier joins r²SCAN's Fermi level to the bulk's HSE06 band edges through the electrostatic potential in that middle, with spin–orbit coupling in the valence edge. It and the interface energy are means of the cell's two interfaces. The interface energy is against the bulk semiconductor and the strained contact, whose strain energy is the learned potential's, at the chemical potentials given, which are in the middle of any range that is left free, and against the pure element for any added atoms. That with no reservoir has each cell at the potentials that favour it least, of those that the two crystals allow. A relaxation has settled once its forces are under 0.12 eV/Å and the next step promises under 0.03 eV, or once they are under 0.35 eV/Å and two steps have gained under 0.03 eV.", "check_against_measurements": {"summary": "This method failed its comparison with measurements on such contacts. Against 47 published barriers of cleanly laid contacts on III–V crystals, nearly all pure metals and two on an antimony-covered face, it was 0.30 eV off (root mean square), and 0.19 eV too low on average. The difference between two contacts on one crystal was 0.22 eV off, which is worse than the 0.17 eV of predicting none, though the difference between two semiconductors under one metal did beat that. These compounds, the ordered alloys and interface energies are unchecked. So these values are this method's, and aren't known to be a real contact's.", "properties": {}}, "notes": ["arsenic's chemical potential is against its layers as r²SCAN relaxed them, which lie much further apart than in grey arsenic", "every interface is clean and at 0 K; the search lets the outer 3 to 4 Å of each crystal mix, which for a reactive metal can take up most or all of the contact, as that may be only 11 Å thick", "the search is short and can miss the lowest arrangement, and the barriers have no image lowering or band bending", "the k-mesh is shifted to leave out the zone's centre, so states at a band's very edge aren't sampled; a negative barrier means that the Fermi level lies in the band, and its size is rough", "VASP supplied the band edges' small steps from the k-mesh to the true extrema, and the spin–orbit shift"], "electron_barrier_eV": 0.81, "hole_barrier_eV": 0.41, "hse06_band_gap_eV": 1.23, "interface_energy_J_per_m2": 1.24, "interface_energy_with_no_reservoir_J_per_m2": 1.47, "values_are": "means over the cells", "cells_without_a_result": 0, "barrier_standard_error_eV": 0.15, "barrier_standard_error_is": "from these cells' scatter", "chemical_potentials_against_the_elements_eV": {"Ga": -0.45, "As": -0.45, "Mo": -0.42, "P": -0.67}, "cells": [{"contact_face": "(001)", "contact_strains_percent": [-1.0, -3.0], "area_angstrom2": 80.4, "formula": "As42Ga40Mo48P32", "electron_barrier_eV": 0.96, "hole_barrier_eV": 0.26, "interface_energy_J_per_m2": 1.21, "k_mesh": [4, 4, 1], "largest_force_eV_per_angstrom": 0.027, "relaxation_settled": true, "thickest_mixed_layer_angstrom": 0.0, "contact_atoms": 80, "contact_atoms_over_3.6_angstrom_from_the_semiconductors": 52, "structure_from_the_learned_potential": {"lattice_angstrom": [[4.01, 8.019, 0.0], [-8.019, 4.01, 0.0], [-3.03, 1.149, 37.841]], "species": ["Mo", "Mo", "Mo", "Mo", "Mo", "Mo", "Mo", "Mo", "P", "P", "P", "P", "Mo", "Mo", "Mo", "Mo", "P", "P", "P", "P", "Mo", "Mo", "Mo", "Mo", "As", "As", "As", "As", "As", "Ga", "Ga", "Ga", "Ga", "Ga", "As", "As", "As", "As", "As", "Ga", "Ga", "Ga", "Ga", "Ga", "As", "As", "As", "As", "As", "Ga", "Ga", "Ga", "Ga", "Ga", "As", "As", "As", "As", "As", "Ga", "Ga", "Ga", "Ga", "Ga", "As", "As", "As", "As", "As", "Ga", "Ga", "Ga", "Ga", "Ga", "As", "As", "As", "As", "As", "Ga", "Ga", "Ga", "Ga", "Ga", "As", "As", "As", "As", "As", "Ga", "Ga", "Ga", "Ga", "Ga", "As", "As", "As", "As", "As", "Ga", "Ga", "Ga", "Ga", "Ga", "As", "As", "P", "P", "P", "P", "Mo", "Mo", "Mo", "Mo", "Mo", "Mo", "Mo", "Mo", "P", "P", "P", "P", "Mo", "Mo", "Mo", "Mo", "Mo", "Mo", "Mo", "Mo", "P", "P", "P", "P", "P", "P", "P", "P", "Mo", "Mo", "Mo", "Mo", "Mo", "Mo", "Mo", "Mo", "P", "P", "P", "P", "Mo", "Mo", "Mo", "Mo", "Mo", "Mo", "Mo", "Mo", "P", "P", "P", "P"], "cartesian_positions_angstrom": [[-0.428, 4.846, -16.115], [-2.411, 10.89, -16.104], [0.583, 1.868, -16.106], [-1.41, 7.841, -16.094], [-3.564, 3.809, -15.534], [1.417, 8.793, -15.528], [-4.617, 6.81, -15.511], [2.375, 5.787, -15.489], [-0.711, 9.767, -14.877], [-5.721, 4.776, -14.818], [0.278, 6.724, -14.734], [1.253, 3.76, -14.714], [-3.126, 8.975, -13.978], [3.955, 7.974, -13.929], [-1.045, 2.972, -13.885], [-2.045, 5.992, -13.885], [1.954, 8.974, -13.157], [-3.049, 3.991, -13.143], [-4.07, 6.954, -13.13], [2.942, 6.006, -13.117], [-5.336, 3.169, -13.046], [-0.391, 8.302, -12.98], [-6.332, 6.169, -12.91], [0.692, 5.235, -12.773], [-2.468, 9.296, -11.678], [-7.205, 4.177, -11.589], [-1.211, 6.364, -11.551], [-0.187, 3.138, -11.538], [-3.972, 2.019, -11.089], [-5.264, 6.092, -10.34], [1.635, 5.818, -10.328], [-1.864, 2.196, -9.85], [-2.773, 6.042, -9.688], [-1.717, 9.934, -9.384], [2.04, 7.941, -8.775], [-5.965, 7.986, -8.67], [-5.966, 4.159, -8.56], [-2.048, 4.088, -8.372], [-2.034, 7.893, -8.231], [-4.011, 12.03, -7.218], [0.083, 4.004, -7.149], [0.137, 7.955, -7.106], [-4.118, 8.088, -7.019], [-4.072, 3.998, -7.005], [-4.0, 1.957, -5.666], [-4.035, 6.036, -5.64], [-4.026, 10.095, -5.664], [-0.008, 1.987, -5.721], [0.047, 5.976, -5.67], [2.005, 6.015, -4.253], [-2.005, 2.005, -4.253], [-2.005, 6.015, -4.253], [-2.005, 10.024, -4.253], [-6.015, 6.015, -4.253], [2.005, 8.019, -2.835], [-2.005, 4.01, -2.835], [-2.005, 8.019, -2.835], [-6.015, 4.01, -2.835], [2.005, 4.01, -2.835], [-4.01, 8.019, -1.418], [4.01, 8.019, -1.418], [0.0, 4.01, -1.418], [0.0, 8.019, -1.418], [-4.01, 4.01, -1.418], [-4.01, 10.024, 0.0], [0.0, 2.005, 0.0], [0.0, 6.015, 0.0], [-4.01, 2.005, 0.0], [-4.01, 6.015, 0.0], [-2.005, 6.015, 1.418], [-2.005, 10.024, 1.418], [-6.015, 6.015, 1.418], [2.005, 6.015, 1.418], [-2.005, 2.005, 1.418], [-2.005, 8.019, 2.835], [-6.015, 4.01, 2.835], [2.005, 4.01, 2.835], [2.005, 8.019, 2.835], [-2.005, 4.01, 2.835], [0.0, 4.01, 4.253], [0.0, 8.019, 4.253], [-4.01, 4.01, 4.253], [-4.01, 8.019, 4.253], [0.0, 0.0, 4.253], [0.03, 6.017, 5.65], [-4.005, 2.006, 5.7], [-3.986, 6.019, 5.682], [-4.029, 10.009, 5.655], [-0.028, 2.012, 5.676], [-6.028, 6.08, 7.06], [-2.043, 9.971, 7.073], [-1.942, 6.033, 7.082], [2.011, 6.036, 7.104], [-2.007, 1.986, 7.168], [-6.12, 4.026, 8.375], [-1.89, 4.05, 8.542], [-1.935, 7.984, 8.546], [1.965, 4.069, 8.56], [1.906, 7.967, 8.594], [-4.059, 4.018, 9.629], [-4.005, 7.762, 9.874], [-0.057, 0.13, 9.906], [0.036, 4.0, 10.182], [-0.017, 7.886, 10.244], [-4.758, 5.751, 11.113], [-3.887, 2.182, 11.109], [-0.528, 1.809, 11.749], [-3.616, 10.997, 11.941], [-2.78, 8.024, 11.96], [-1.704, 4.919, 12.246], [-0.656, 6.976, 12.783], [0.381, 3.906, 12.82], [-6.516, 5.018, 12.897], [-1.601, 9.957, 12.951], [-2.38, 2.872, 13.209], [-3.457, 6.079, 13.339], [2.726, 8.048, 13.357], [-4.354, 9.122, 13.38], [1.392, 5.974, 13.649], [0.402, 8.858, 13.793], [-4.599, 3.919, 13.834], [-5.654, 7.054, 13.823], [-1.097, 5.091, 14.897], [-0.048, 2.144, 15.015], [-2.052, 8.111, 15.037], [-3.036, 11.168, 15.098], [0.618, 7.303, 15.562], [-4.375, 2.311, 15.586], [-5.396, 5.38, 15.59], [1.59, 4.418, 15.572], [-3.146, 6.093, 15.729], [-4.153, 9.114, 15.719], [2.859, 8.11, 15.704], [-2.152, 3.08, 15.663], [0.642, 5.697, 17.545], [-0.36, 8.683, 17.515], [-5.377, 3.688, 17.505], [-6.386, 6.716, 17.507], [-1.47, 6.645, 17.542], [-2.468, 9.665, 17.553], [-7.486, 4.668, 17.551], [-0.478, 3.664, 17.53], [-3.156, 4.417, 17.539], [-4.166, 7.45, 17.548], [2.859, 6.44, 17.546], [-2.156, 1.417, 17.533], [-3.178, 6.09, 19.362], [-4.177, 9.106, 19.373], [2.845, 8.107, 19.364], [-2.169, 3.084, 19.364], [0.587, 7.353, 19.516], [-4.425, 2.333, 19.497], [-5.432, 5.34, 19.488], [1.586, 4.346, 19.508], [-1.081, 5.127, 20.026], [-2.081, 8.125, 20.019], [-3.085, 11.138, 20.048], [-0.075, 2.127, 20.035], [1.307, 5.924, 21.282], [0.314, 8.929, 21.288], [-4.688, 3.912, 21.269], [-5.696, 6.927, 21.273]]}, "structure_relaxed_in_r2scan": {"lattice_angstrom": [[4.01, 8.019, 0.0], [-8.019, 4.01, 0.0], [-3.097, 1.188, 37.814]], "species": ["Mo", "Mo", "Mo", "Mo", "Mo", "Mo", "Mo", "Mo", "P", "P", "P", "P", "Mo", "Mo", "Mo", "Mo", "P", "P", "P", "P", "Mo", "Mo", "Mo", "Mo", "As", "As", "As", "As", "As", "Ga", "Ga", "Ga", "Ga", "Ga", "As", "As", "As", "As", "As", "Ga", "Ga", "Ga", "Ga", "Ga", "As", "As", "As", "As", "As", "Ga", "Ga", "Ga", "Ga", "Ga", "As", "As", "As", "As", "As", "Ga", "Ga", "Ga", "Ga", "Ga", "As", "As", "As", "As", "As", "Ga", "Ga", "Ga", "Ga", "Ga", "As", "As", "As", "As", "As", "Ga", "Ga", "Ga", "Ga", "Ga", "As", "As", "As", "As", "As", "Ga", "Ga", "Ga", "Ga", "Ga", "As", "As", "As", "As", "As", "Ga", "Ga", "Ga", "Ga", "Ga", "As", "As", "P", "P", "P", "P", "Mo", "Mo", "Mo", "Mo", "Mo", "Mo", "Mo", "Mo", "P", "P", "P", "P", "Mo", "Mo", "Mo", "Mo", "Mo", "Mo", "Mo", "Mo", "P", "P", "P", "P", "P", "P", "P", "P", "Mo", "Mo", "Mo", "Mo", "Mo", "Mo", "Mo", "Mo", "P", "P", "P", "P", "Mo", "Mo", "Mo", "Mo", "Mo", "Mo", "Mo", "Mo", "P", "P", "P", "P"], "cartesian_positions_angstrom": [[-0.403, 4.795, -16.063], [-2.345, 10.859, -16.058], [0.622, 1.826, -16.043], [-1.387, 7.796, -16.041], [-3.542, 3.759, -15.495], [1.427, 8.738, -15.502], [-4.602, 6.747, -15.492], [2.324, 5.73, -15.496], [-0.686, 9.714, -14.831], [-5.68, 4.735, -14.761], [0.288, 6.675, -14.658], [1.265, 3.712, -14.627], [-3.136, 8.963, -14.04], [3.973, 7.895, -13.978], [-1.06, 2.941, -13.888], [-2.026, 5.907, -13.9], [1.966, 8.888, -13.17], [-3.077, 3.942, -13.131], [-4.068, 6.923, -13.148], [2.917, 5.944, -13.147], [-5.361, 3.118, -13.047], [-0.378, 8.247, -12.966], [-6.319, 6.119, -12.882], [0.691, 5.195, -12.716], [-2.489, 9.21, -11.711], [-7.249, 4.108, -11.59], [-1.233, 6.315, -11.555], [-0.192, 3.092, -11.534], [-3.955, 1.977, -11.084], [-5.271, 6.07, -10.298], [1.631, 5.816, -10.292], [-1.852, 2.188, -9.842], [-2.8, 6.051, -9.688], [-1.727, 9.96, -9.391], [2.029, 7.94, -8.758], [-5.978, 7.973, -8.655], [-5.979, 4.171, -8.543], [-2.04, 4.095, -8.376], [-2.037, 7.905, -8.239], [-4.028, 12.038, -7.194], [0.073, 4.012, -7.13], [0.124, 7.969, -7.098], [-4.12, 8.092, -7.012], [-4.061, 4.002, -7.004], [-4.002, 1.965, -5.663], [-4.032, 6.04, -5.642], [-4.026, 10.098, -5.66], [-0.012, 1.996, -5.711], [0.042, 5.987, -5.667], [2.005, 6.015, -4.253], [-2.005, 2.005, -4.253], [-2.005, 6.015, -4.253], [-2.005, 10.024, -4.253], [-6.015, 6.015, -4.253], [2.005, 8.019, -2.835], [-2.005, 4.01, -2.835], [-2.005, 8.019, -2.835], [-6.015, 4.01, -2.835], [2.005, 4.01, -2.835], [-4.01, 8.019, -1.418], [4.01, 8.019, -1.418], [0.0, 4.01, -1.418], [0.0, 8.019, -1.418], [-4.01, 4.01, -1.418], [-4.01, 10.024, 0.0], [0.0, 2.005, 0.0], [0.0, 6.015, 0.0], [-4.01, 2.005, 0.0], [-4.01, 6.015, 0.0], [-2.005, 6.015, 1.418], [-2.005, 10.024, 1.418], [-6.015, 6.015, 1.418], [2.005, 6.015, 1.418], [-2.005, 2.005, 1.418], [-2.005, 8.019, 2.835], [-6.015, 4.01, 2.835], [2.005, 4.01, 2.835], [2.005, 8.019, 2.835], [-2.005, 4.01, 2.835], [0.0, 4.01, 4.253], [0.0, 8.019, 4.253], [-4.01, 4.01, 4.253], [-4.01, 8.019, 4.253], [0.0, 0.0, 4.253], [0.029, 6.016, 5.638], [-3.996, 2.01, 5.699], [-3.975, 6.018, 5.685], [-4.021, 10.012, 5.652], [-0.032, 2.013, 5.676], [-6.022, 6.059, 7.042], [-2.032, 9.962, 7.065], [-1.93, 6.02, 7.08], [2.009, 6.048, 7.073], [-2.005, 2.001, 7.176], [-6.114, 4.018, 8.372], [-1.848, 4.058, 8.566], [-1.886, 7.982, 8.532], [2.027, 4.068, 8.519], [1.891, 7.966, 8.58], [-4.038, 4.042, 9.628], [-3.943, 7.74, 9.844], [-0.072, 0.09, 9.883], [0.164, 3.985, 10.173], [0.009, 7.838, 10.296], [-4.804, 5.761, 11.098], [-3.92, 2.184, 11.076], [-0.576, 1.795, 11.764], [-3.605, 11.0, 11.922], [-2.777, 8.008, 11.955], [-1.708, 4.911, 12.379], [-0.673, 6.995, 12.826], [0.351, 3.863, 12.836], [-6.546, 5.029, 12.945], [-1.576, 9.955, 12.978], [-2.468, 2.868, 13.237], [-3.498, 6.074, 13.348], [2.744, 8.051, 13.383], [-4.334, 9.113, 13.389], [1.406, 5.967, 13.635], [0.427, 8.828, 13.799], [-4.646, 3.929, 13.85], [-5.659, 7.094, 13.803], [-1.172, 5.072, 14.923], [-0.14, 2.136, 15.051], [-2.129, 8.085, 15.064], [-3.098, 11.161, 15.115], [0.58, 7.294, 15.567], [-4.423, 2.293, 15.592], [-5.449, 5.389, 15.605], [1.552, 4.403, 15.57], [-3.208, 6.076, 15.738], [-4.207, 9.108, 15.733], [2.799, 8.098, 15.73], [-2.221, 3.08, 15.679], [0.596, 5.685, 17.543], [-0.393, 8.683, 17.505], [-5.412, 3.682, 17.505], [-6.418, 6.715, 17.515], [-1.499, 6.662, 17.556], [-2.49, 9.656, 17.549], [-7.515, 4.677, 17.537], [-0.5, 3.648, 17.541], [-3.204, 4.404, 17.542], [-4.212, 7.442, 17.552], [2.812, 6.427, 17.551], [-2.204, 1.413, 17.539], [-3.24, 6.077, 19.372], [-4.238, 9.09, 19.379], [2.79, 8.097, 19.363], [-2.225, 3.072, 19.379], [0.533, 7.348, 19.525], [-4.474, 2.306, 19.508], [-5.49, 5.333, 19.491], [1.532, 4.335, 19.507], [-1.16, 5.111, 19.992], [-2.163, 8.11, 19.988], [-3.145, 11.113, 19.975], [-0.138, 2.103, 19.982], [1.25, 5.928, 21.29], [0.285, 8.911, 21.316], [-4.735, 3.894, 21.284], [-5.744, 6.92, 21.286]]}}, {"contact_face": "(001)", "contact_strains_percent": [-1.0, -3.0], "area_angstrom2": 80.4, "formula": "As41Ga40Mo48P33", "electron_barrier_eV": 0.67, "hole_barrier_eV": 0.56, "interface_energy_J_per_m2": 1.26, "rough_electron_barriers_at_the_semiconductors_upper_and_lower_faces_from_the_field_in_its_middle_eV": [0.38, 0.96], "k_mesh": [4, 4, 1], "largest_force_eV_per_angstrom": 0.166, "relaxation_settled": true, "thickest_mixed_layer_angstrom": 0.0, "contact_atoms": 81, "contact_atoms_over_3.6_angstrom_from_the_semiconductors": 56, "structure_from_the_learned_potential": {"lattice_angstrom": [[4.01, 8.019, 0.0], [-8.019, 4.01, 0.0], [2.04, 2.686, 37.822]], "species": ["Mo", "Mo", "Mo", "Mo", "P", "P", "P", "P", "Mo", "Mo", "Mo", "Mo", "Mo", "Mo", "Mo", "Mo", "P", "P", "P", "P", "P", "As", "Ga", "Ga", "Ga", "Ga", "Ga", "As", "As", "As", "As", "As", "Ga", "Ga", "Ga", "Ga", "Ga", "As", "As", "As", "As", "As", "Ga", "Ga", "Ga", "Ga", "Ga", "As", "As", "As", "As", "As", "Ga", "Ga", "Ga", "Ga", "Ga", "As", "As", "As", "As", "As", "Ga", "Ga", "Ga", "Ga", "Ga", "As", "As", "As", "As", "As", "Ga", "Ga", "Ga", "Ga", "Ga", "As", "As", "As", "As", "As", "Ga", "Ga", "Ga", "Ga", "Ga", "As", "As", "As", "As", "As", "Ga", "Ga", "Ga", "Ga", "Ga", "As", "As", "As", "As", "As", "Mo", "Mo", "Mo", "Mo", "P", "P", "P", "P", "Mo", "Mo", "Mo", "Mo", "P", "P", "P", "P", "Mo", "Mo", "Mo", "Mo", "Mo", "Mo", "Mo", "Mo", "P", "P", "P", "P", "Mo", "Mo", "Mo", "Mo", "Mo", "Mo", "Mo", "Mo", "P", "P", "P", "P", "P", "P", "P", "P", "Mo", "Mo", "Mo", "Mo", "Mo", "Mo", "Mo", "Mo", "P", "P", "P", "P", "Mo", "Mo", "Mo", "Mo"], "cartesian_positions_angstrom": [[-5.155, 3.027, -15.052], [-2.092, 4.008, -14.995], [-4.156, 10.027, -14.966], [0.919, 4.966, -14.86], [-1.048, 0.408, -13.786], [-5.926, 5.47, -13.796], [-2.851, 6.47, -13.755], [0.029, 7.452, -13.619], [-3.114, 1.703, -13.347], [-2.045, 8.794, -13.325], [-0.059, 2.593, -13.288], [-4.881, 7.694, -13.174], [-3.941, 4.458, -12.915], [2.105, 6.44, -12.784], [-7.042, 3.579, -12.833], [-0.964, 5.4, -12.758], [1.092, 4.363, -12.208], [-2.015, 3.277, -11.935], [-4.991, 2.446, -11.913], [-3.824, 9.542, -11.709], [0.272, 1.319, -11.152], [-4.194, 6.181, -11.08], [-1.877, 5.995, -10.218], [2.016, 6.032, -10.149], [-1.668, 1.98, -9.907], [-2.132, 9.977, -9.884], [-6.088, 5.946, -9.675], [1.962, 7.979, -8.565], [-1.955, 4.053, -8.554], [-1.951, 7.922, -8.581], [1.959, 4.097, -8.543], [-6.037, 3.913, -8.375], [-3.993, 8.008, -7.168], [-0.011, 8.034, -7.105], [-3.948, 3.97, -7.087], [-0.016, 4.074, -7.077], [3.947, 8.003, -7.053], [-3.994, 1.99, -5.656], [-4.009, 6.012, -5.701], [-4.019, 9.988, -5.675], [-0.005, 2.028, -5.679], [-0.0, 6.049, -5.651], [2.005, 6.015, -4.253], [-2.005, 2.005, -4.253], [-2.005, 6.015, -4.253], [-2.005, 10.024, -4.253], [-6.015, 6.015, -4.253], [2.005, 8.019, -2.835], [-2.005, 4.01, -2.835], [-2.005, 8.019, -2.835], [-6.015, 4.01, -2.835], [2.005, 4.01, -2.835], [-4.01, 8.019, -1.418], [4.01, 8.019, -1.418], [0.0, 4.01, -1.418], [0.0, 8.019, -1.418], [-4.01, 4.01, -1.418], [-4.01, 10.024, 0.0], [0.0, 2.005, 0.0], [0.0, 6.015, 0.0], [-4.01, 2.005, 0.0], [-4.01, 6.015, 0.0], [-2.005, 6.015, 1.418], [-2.005, 10.024, 1.418], [-6.015, 6.015, 1.418], [2.005, 6.015, 1.418], [-2.005, 2.005, 1.418], [-2.005, 8.019, 2.835], [-6.015, 4.01, 2.835], [2.005, 4.01, 2.835], [2.005, 8.019, 2.835], [-2.005, 4.01, 2.835], [0.0, 4.01, 4.253], [0.0, 8.019, 4.253], [-4.01, 4.01, 4.253], [-4.01, 8.019, 4.253], [0.0, 0.0, 4.253], [0.041, 6.02, 5.722], [-3.996, 1.994, 5.698], [-4.021, 6.008, 5.648], [-4.045, 10.053, 5.687], [-0.004, 1.99, 5.644], [-6.033, 5.952, 7.034], [-2.021, 6.004, 7.044], [-2.037, 10.096, 7.062], [-1.955, 1.921, 7.101], [2.036, 6.093, 7.221], [-2.05, 8.061, 8.411], [-2.045, 3.955, 8.431], [-5.944, 7.921, 8.456], [-6.1, 4.038, 8.572], [2.053, 8.112, 8.773], [0.031, 4.292, 9.652], [-3.958, 7.809, 9.896], [-4.05, 3.956, 9.892], [-0.188, 8.327, 9.937], [-3.9, 11.911, 10.362], [0.118, 6.259, 11.138], [-3.272, 5.787, 11.26], [-1.125, 10.335, 11.535], [-4.496, 9.438, 11.607], [-0.636, 3.329, 11.818], [-3.262, 11.286, 12.869], [-1.372, 5.384, 13.064], [-4.283, 4.314, 13.104], [1.678, 6.268, 13.115], [1.019, 8.618, 13.135], [-0.022, 1.514, 13.178], [-5.127, 6.631, 13.172], [-2.09, 7.722, 13.218], [-2.034, 2.615, 13.919], [-0.944, 9.676, 13.911], [0.885, 3.596, 13.936], [-4.158, 8.644, 13.947], [-5.873, 3.964, 14.808], [3.194, 6.983, 14.814], [0.113, 6.016, 14.88], [-2.895, 5.027, 14.895], [1.123, 8.127, 15.541], [0.127, 1.051, 15.545], [-4.935, 6.128, 15.552], [-1.928, 7.18, 15.568], [-0.982, 4.319, 16.103], [-3.969, 3.283, 16.105], [2.045, 5.299, 16.115], [-2.938, 10.267, 16.117], [-0.857, 9.058, 16.598], [-3.907, 8.059, 16.604], [-1.868, 2.045, 16.546], [1.107, 3.053, 16.556], [-6.101, 4.649, 17.836], [2.944, 7.659, 17.832], [-3.096, 5.665, 17.836], [-0.073, 6.672, 17.834], [-0.306, 2.319, 18.333], [0.718, 9.338, 18.354], [-5.332, 7.325, 18.362], [-2.305, 8.323, 18.373], [-3.05, 10.574, 18.488], [1.956, 5.573, 18.498], [-4.064, 3.565, 18.489], [-1.06, 4.575, 18.484], [-6.692, 6.368, 20.344], [-1.654, 1.368, 20.314], [-3.664, 7.376, 20.349], [-0.634, 8.384, 20.339], [-7.646, 4.254, 20.324], [1.401, 7.273, 20.318], [-4.644, 5.268, 20.31], [-1.62, 6.276, 20.313], [-1.385, 10.6, 20.318], [-4.389, 9.599, 20.318], [-2.401, 3.585, 20.308], [0.597, 4.58, 20.309], [-3.051, 10.608, 22.192], [1.955, 5.598, 22.133], [-4.075, 3.591, 22.15], [-1.07, 4.595, 22.137], [-0.379, 2.318, 22.284], [0.741, 9.365, 22.293], [-5.35, 7.356, 22.273], [-2.282, 8.38, 22.27]]}, "structure_relaxed_in_r2scan": {"lattice_angstrom": [[4.01, 8.019, 0.0], [-8.019, 4.01, 0.0], [2.022, 2.748, 37.806]], "species": ["Mo", "Mo", "Mo", "Mo", "P", "P", "P", "P", "Mo", "Mo", "Mo", "Mo", "Mo", "Mo", "Mo", "Mo", "P", "P", "P", "P", "P", "As", "Ga", "Ga", "Ga", "Ga", "Ga", "As", "As", "As", "As", "As", "Ga", "Ga", "Ga", "Ga", "Ga", "As", "As", "As", "As", "As", "Ga", "Ga", "Ga", "Ga", "Ga", "As", "As", "As", "As", "As", "Ga", "Ga", "Ga", "Ga", "Ga", "As", "As", "As", "As", "As", "Ga", "Ga", "Ga", "Ga", "Ga", "As", "As", "As", "As", "As", "Ga", "Ga", "Ga", "Ga", "Ga", "As", "As", "As", "As", "As", "Ga", "Ga", "Ga", "Ga", "Ga", "As", "As", "As", "As", "As", "Ga", "Ga", "Ga", "Ga", "Ga", "As", "As", "As", "As", "As", "Mo", "Mo", "Mo", "Mo", "P", "P", "P", "P", "Mo", "Mo", "Mo", "Mo", "P", "P", "P", "P", "Mo", "Mo", "Mo", "Mo", "Mo", "Mo", "Mo", "Mo", "P", "P", "P", "P", "Mo", "Mo", "Mo", "Mo", "Mo", "Mo", "Mo", "Mo", "P", "P", "P", "P", "P", "P", "P", "P", "Mo", "Mo", "Mo", "Mo", "Mo", "Mo", "Mo", "Mo", "P", "P", "P", "P", "Mo", "Mo", "Mo", "Mo"], "cartesian_positions_angstrom": [[-5.144, 2.948, -15.079], [-2.068, 3.909, -15.023], [-4.137, 9.92, -15.014], [0.941, 4.867, -14.878], [-1.081, 0.381, -13.762], [-5.924, 5.41, -13.804], [-2.816, 6.47, -13.752], [0.04, 7.446, -13.589], [-3.1, 1.702, -13.347], [-2.045, 8.794, -13.345], [-0.056, 2.532, -13.289], [-4.866, 7.596, -13.188], [-3.936, 4.458, -12.938], [2.148, 6.394, -12.794], [-7.044, 3.527, -12.882], [-0.981, 5.363, -12.789], [1.103, 4.335, -12.338], [-1.995, 3.261, -11.925], [-4.988, 2.432, -11.882], [-3.803, 9.488, -11.719], [0.256, 1.259, -11.137], [-4.19, 6.127, -11.036], [-1.825, 6.019, -10.264], [2.033, 6.166, -10.139], [-1.647, 2.032, -9.872], [-2.107, 9.951, -9.859], [-6.113, 5.963, -9.68], [1.963, 8.04, -8.507], [-1.957, 4.096, -8.532], [-1.948, 7.905, -8.558], [1.945, 4.138, -8.565], [-6.036, 3.918, -8.372], [-4.013, 8.007, -7.178], [-0.024, 8.031, -7.069], [-3.948, 3.979, -7.081], [-0.008, 4.087, -7.073], [3.968, 8.007, -7.029], [-3.999, 2.0, -5.648], [-4.014, 6.02, -5.696], [-4.02, 9.983, -5.67], [-0.002, 2.039, -5.674], [0.002, 6.048, -5.632], [2.005, 6.015, -4.253], [-2.005, 2.005, -4.253], [-2.005, 6.015, -4.253], [-2.005, 10.024, -4.253], [-6.015, 6.015, -4.253], [2.005, 8.019, -2.835], [-2.005, 4.01, -2.835], [-2.005, 8.019, -2.835], [-6.015, 4.01, -2.835], [2.005, 4.01, -2.835], [-4.01, 8.019, -1.418], [4.01, 8.019, -1.418], [0.0, 4.01, -1.418], [0.0, 8.019, -1.418], [-4.01, 4.01, -1.418], [-4.01, 10.024, 0.0], [0.0, 2.005, 0.0], [0.0, 6.015, 0.0], [-4.01, 2.005, 0.0], [-4.01, 6.015, 0.0], [-2.005, 6.015, 1.418], [-2.005, 10.024, 1.418], [-6.015, 6.015, 1.418], [2.005, 6.015, 1.418], [-2.005, 2.005, 1.418], [-2.005, 8.019, 2.835], [-6.015, 4.01, 2.835], [2.005, 4.01, 2.835], [2.005, 8.019, 2.835], [-2.005, 4.01, 2.835], [0.0, 4.01, 4.253], [0.0, 8.019, 4.253], [-4.01, 4.01, 4.253], [-4.01, 8.019, 4.253], [0.0, 0.0, 4.253], [0.043, 6.02, 5.719], [-3.996, 1.993, 5.693], [-4.016, 6.012, 5.646], [-4.046, 10.051, 5.684], [-0.0, 1.991, 5.633], [-6.032, 5.968, 7.022], [-2.018, 6.021, 7.044], [-2.034, 10.081, 7.056], [-1.949, 1.908, 7.084], [2.036, 6.098, 7.227], [-2.046, 8.064, 8.428], [-2.028, 3.955, 8.388], [-5.956, 7.925, 8.459], [-6.082, 4.043, 8.536], [2.087, 8.119, 8.766], [0.01, 4.292, 9.659], [-3.974, 7.806, 9.905], [-4.017, 4.003, 9.847], [-0.156, 8.357, 9.94], [-3.836, 11.959, 10.367], [0.104, 6.263, 11.109], [-3.299, 5.801, 11.246], [-1.084, 10.358, 11.482], [-4.536, 9.44, 11.615], [-0.65, 3.315, 11.851], [-3.259, 11.274, 12.834], [-1.368, 5.407, 13.063], [-4.318, 4.311, 13.124], [1.638, 6.279, 13.12], [1.057, 8.619, 13.147], [0.001, 1.469, 13.202], [-5.176, 6.593, 13.158], [-2.093, 7.755, 13.231], [-1.974, 2.601, 13.989], [-0.906, 9.709, 13.899], [0.829, 3.557, 13.99], [-4.208, 8.623, 13.928], [-5.888, 3.969, 14.796], [3.198, 6.981, 14.763], [0.102, 6.044, 14.878], [-2.913, 5.043, 14.861], [1.145, 8.133, 15.512], [0.13, 1.007, 15.566], [-4.961, 6.146, 15.526], [-1.944, 7.201, 15.523], [-1.008, 4.366, 16.083], [-3.977, 3.316, 16.085], [2.035, 5.31, 16.093], [-2.942, 10.249, 16.07], [-0.84, 9.055, 16.578], [-3.923, 8.042, 16.595], [-1.869, 2.061, 16.539], [1.083, 3.064, 16.542], [-6.103, 4.617, 17.842], [2.964, 7.63, 17.846], [-3.107, 5.638, 17.87], [-0.07, 6.647, 17.854], [-0.311, 2.323, 18.314], [0.722, 9.33, 18.348], [-5.345, 7.312, 18.36], [-2.3, 8.312, 18.355], [-3.048, 10.553, 18.464], [1.956, 5.568, 18.49], [-4.076, 3.553, 18.489], [-1.06, 4.579, 18.483], [-6.701, 6.384, 20.345], [-1.657, 1.369, 20.311], [-3.671, 7.392, 20.344], [-0.646, 8.399, 20.336], [-7.644, 4.287, 20.299], [1.378, 7.287, 20.302], [-4.659, 5.285, 20.308], [-1.623, 6.303, 20.311], [-1.414, 10.594, 20.315], [-4.374, 9.605, 20.313], [-2.391, 3.588, 20.302], [0.585, 4.578, 20.307], [-3.059, 10.584, 22.18], [1.964, 5.579, 22.11], [-4.069, 3.572, 22.112], [-1.073, 4.579, 22.12], [-0.379, 2.321, 22.281], [0.74, 9.368, 22.284], [-5.37, 7.353, 22.251], [-2.274, 8.378, 22.26]]}}], "notes_on_the_results": {"notes": ["the search could add or remove atoms at the chemical potentials given, as if from a reservoir, and the interface energy includes what that gained; had the two crystals been their only source, with pure elements left over, the same cells would give 1.47 J/m², or less if those elements reacted in turn", "the calculated gap is 0.2 to 0.4 eV narrower than the measured one"]}, "run_times": ["structure search with the learned potential PET-MAD, 6 runs (145 to 177 atoms): 602 to 906 s each on 16 vCPUs (AMD EPYC, Intel Xeon).", "r²SCAN relaxation in our DFT code, 2 runs (162 atoms): 635 to 640 s each on 16 vCPUs (Intel Xeon).", "r²SCAN single point in our DFT code (162 atoms): 729 s on 60 vCPUs (AMD EPYC).", "r²SCAN single point in our DFT code (162 atoms): 285 s on 60 vCPUs (AMD EPYC)."]}